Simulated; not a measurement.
{"formula": "SrRh2B2", "space_group": "Fddd", "property": "shifts of the vibrations at Γ with pressure", "method": {"name": "harmonic modes at Γ, from force constants by perturbation theory in r²SCAN, in cells with 2% less and more volume, with the shape and atoms relaxed", "program": "The DFT code, with our own scripts for the modes and their slopes", "known_error": "In our only test on a metal, Sb, the slope was nearly twice the measured one, while in 14 insulators without moments, half of 62 measured slopes, all under 10 cm⁻¹ per GPa, were met within 0.4."}, "notes": ["A Grüneisen parameter is −d ln ν/d ln V, and a slope is that times the frequency over the bulk modulus, both at zero pressure and 0 K.", "In our tests, two codes' Grüneisen parameters differed by up to 0.15 for lines above 170 cm⁻¹, and mostly by up to 0.4 for those from 90 to 150, and none under 90 was compared. For a line near 90 cm⁻¹ that pressure softens fast, they were −5.9 and −4.4.", "In our tests on 20 non-magnetic metals in r²SCAN, 1.5 times the k-points along each axis changed the highest line's Grüneisen parameter by 3% or less in 18, and by 10 and 14% in the other two.", "The k-points can move a metal's low modes far: in our tests a denser mesh raised one by half in one metal, and made a large imaginary one real in another."], "caution": "Some of these results are doubtful; see the notes after them.", "structure": {"origin_choice": 2, "cell": {"a": 6.033, "b": 9.398, "c": 10.639}, "sites": [["Sr", "8a", 0.125, 0.125, 0.125], ["Rh", "16g", 0.125, 0.125, 0.4943], ["B", "16f", 0.125, 0.4533, 0.125]], "relaxed_in": "r²SCAN", "starting_structure": "a measured one from the Crystallography Open Database"}, "values": {"highest_mode_slope_cm-1_per_GPa": 7.8, "highest_mode_gruneisen_parameter": 1.59, "least_gruneisen_parameter_of_modes_from_50_cm-1": 0.38, "modes": [{"frequency_cm-1": 102, "symmetry": "B1u", "allowed_in": "infrared", "gruneisen_parameter": 1.9, "slope_cm-1_per_GPa": 1.3, "kinetic_energy_and_motion": "Sr 71%, Rh 27%"}, {"frequency_cm-1": 117, "symmetry": "B3u", "allowed_in": "infrared", "gruneisen_parameter": 1.9, "slope_cm-1_per_GPa": 1.4, "kinetic_energy_and_motion": "Rh 64%, Sr 35%"}, {"frequency_cm-1": 122, "symmetry": "B1g", "allowed_in": "Raman", "gruneisen_parameter": 0.8, "slope_cm-1_per_GPa": 0.7, "kinetic_energy_and_motion": "Sr 93%"}, {"frequency_cm-1": 133, "symmetry": "B2u", "allowed_in": "infrared", "gruneisen_parameter": 2.1, "slope_cm-1_per_GPa": 1.9, "kinetic_energy_and_motion": "Sr 59%, Rh 41%"}, {"frequency_cm-1": 138, "symmetry": "B3g", "allowed_in": "Raman", "gruneisen_parameter": 1.7, "slope_cm-1_per_GPa": 1.6, "kinetic_energy_and_motion": "Sr 98%"}, {"frequency_cm-1": 138, "symmetry": "B2g", "allowed_in": "Raman", "gruneisen_parameter": 1.1, "slope_cm-1_per_GPa": 1.0, "kinetic_energy_and_motion": "Sr 84%, Rh 16%"}, {"frequency_cm-1": 168, "symmetry": "B1g", "allowed_in": "Raman", "gruneisen_parameter": 1.3, "slope_cm-1_per_GPa": 1.4, "kinetic_energy_and_motion": "Rh 95%"}, {"frequency_cm-1": 171, "symmetry": "B3g", "allowed_in": "Raman", "gruneisen_parameter": 0.38, "slope_cm-1_per_GPa": 0.4, "kinetic_energy_and_motion": "Rh 96%"}, {"frequency_cm-1": 177, "symmetry": "B3u", "allowed_in": "infrared", "gruneisen_parameter": 1.57, "slope_cm-1_per_GPa": 1.8, "kinetic_energy_and_motion": "Rh 62%, Sr 37%"}, {"frequency_cm-1": 198, "symmetry": "B2u", "allowed_in": "infrared", "gruneisen_parameter": 1.67, "slope_cm-1_per_GPa": 2.2, "kinetic_energy_and_motion": "Rh 86%"}, {"frequency_cm-1": 199, "symmetry": "B2g", "allowed_in": "Raman", "gruneisen_parameter": 0.57, "slope_cm-1_per_GPa": 0.8, "kinetic_energy_and_motion": "Rh 81%, Sr 16%"}, {"frequency_cm-1": 227, "symmetry": "Ag", "allowed_in": "Raman", "gruneisen_parameter": 1.35, "slope_cm-1_per_GPa": 2.0, "kinetic_energy_and_motion": "Rh 98%"}, {"frequency_cm-1": 237, "symmetry": "Au", "allowed_in": "neither Raman nor infrared", "gruneisen_parameter": 1.65, "slope_cm-1_per_GPa": 2.6, "kinetic_energy_and_motion": "Rh 99%"}, {"frequency_cm-1": 247, "symmetry": "B3g", "allowed_in": "Raman", "gruneisen_parameter": 1.41, "slope_cm-1_per_GPa": 2.3, "kinetic_energy_and_motion": "Rh 96%"}, {"frequency_cm-1": 257, "symmetry": "B2g", "allowed_in": "Raman", "gruneisen_parameter": 2.14, "slope_cm-1_per_GPa": 3.6, "kinetic_energy_and_motion": "Rh 96%"}, {"frequency_cm-1": 333, "symmetry": "B3g", "allowed_in": "Raman", "gruneisen_parameter": 0.88, "slope_cm-1_per_GPa": 1.9, "kinetic_energy_and_motion": "B 96%"}, {"frequency_cm-1": 348, "symmetry": "B1g", "allowed_in": "Raman", "gruneisen_parameter": 0.88, "slope_cm-1_per_GPa": 2.0, "kinetic_energy_and_motion": "B 98%"}, {"frequency_cm-1": 359, "symmetry": "B3u", "allowed_in": "infrared", "gruneisen_parameter": 0.74, "slope_cm-1_per_GPa": 1.8, "kinetic_energy_and_motion": "B 95%"}, {"frequency_cm-1": 423, "symmetry": "B1u", "allowed_in": "infrared", "gruneisen_parameter": 0.75, "slope_cm-1_per_GPa": 2.1, "kinetic_energy_and_motion": "B 98%"}, {"frequency_cm-1": 447, "symmetry": "B2g", "allowed_in": "Raman", "gruneisen_parameter": 1.47, "slope_cm-1_per_GPa": 4.4, "kinetic_energy_and_motion": "B 92%; stretches Rh–B"}, {"frequency_cm-1": 477, "symmetry": "B2u", "allowed_in": "infrared", "gruneisen_parameter": 1.37, "slope_cm-1_per_GPa": 4.3, "kinetic_energy_and_motion": "B 92%; stretches Rh–B"}, {"frequency_cm-1": 508, "symmetry": "Ag", "allowed_in": "Raman", "gruneisen_parameter": 1.33, "slope_cm-1_per_GPa": 4.5, "kinetic_energy_and_motion": "B 98%; stretches Rh–B"}, {"frequency_cm-1": 547, "symmetry": "Au", "allowed_in": "neither Raman nor infrared", "gruneisen_parameter": 1.06, "slope_cm-1_per_GPa": 3.8, "kinetic_energy_and_motion": "B 99%; stretches Rh–B"}, {"frequency_cm-1": 580, "symmetry": "B1u", "allowed_in": "infrared", "gruneisen_parameter": 2.41, "slope_cm-1_per_GPa": 9.2, "kinetic_energy_and_motion": "B 94%; stretches Rh–B"}, {"frequency_cm-1": 608, "symmetry": "B3u", "allowed_in": "infrared", "gruneisen_parameter": 2.16, "slope_cm-1_per_GPa": 8.7, "kinetic_energy_and_motion": "B 96%; stretches Rh–B"}, {"frequency_cm-1": 615, "symmetry": "B3g", "allowed_in": "Raman", "gruneisen_parameter": 2.14, "slope_cm-1_per_GPa": 8.7, "kinetic_energy_and_motion": "B 97%; stretches Rh–B"}, {"frequency_cm-1": 741, "symmetry": "B1g", "allowed_in": "Raman", "gruneisen_parameter": 1.59, "slope_cm-1_per_GPa": 7.8, "kinetic_energy_and_motion": "B 100%; stretches Rh–B"}], "bulk_modulus_GPa": 151, "percent_change_of_axes_for_1_percent_of_volume": {"a": 0.39, "b": 0.28, "c": 0.33}}, "ground_state": {"method": "r²SCAN", "program": "dft", "energy_above_hull_meV_per_atom": 0, "magnetic_order": "none"}, "notes_on_the_results": {"notes": ["If it's really a metal, free electrons largely hide the infrared lines.", "A separate calculation of its harmonic spectrum, by frozen waves, found no imaginary mode at its own wavevectors.", "The remaining notes are on the crystal's structure and ground state.", "Learned potentials relaxed some other structures of this formula and put them higher, and DFT didn't calculate them, so one may still be lower."]}, "run_times": {"this_property": ["r²SCAN relaxation in a fixed cell, 6 runs (10 atoms, 576 k-points): from 11 s (2 steps) to 18 s (4 steps) on 16 vCPUs (AMD EPYC), summing to 85 s.", "r²SCAN DFPT Γ-point phonons with their ground state, 3 runs (10 atoms, 576 k-points): 7.7 to 14 min each on 16 vCPUs (AMD EPYC), summing to 35 min.", "Together these used 9.8 vCPU-hours."]}}